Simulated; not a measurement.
{"formula": "Zr3Pd3Sb4", "space_group": "I-43d", "property": "effective masses", "method": {"name": "r²SCAN without spin–orbit coupling or phonons, as the bare bands' conductivity masses, averaged over each edge's carriers at 300 K", "program": "The DFT code and BoltzTraP2 26.3.1", "known_error": "In our tests against HSE06 with spin–orbit coupling, r²SCAN's mean masses were 8% off for the electrons of 12 semiconductors and 13% off for the holes of nine, which were mostly too light."}, "notes": ["The distance to the next band is the least at one k-point, among the states within 0.1 eV of the edge.", "Spin–orbit coupling on its heavy atoms can change the masses markedly.", "Spin–orbit coupling splits a degenerate valence top, and in our tests on nine cubic crystals made the holes' density-of-states mass 1.8 times lighter.", "Coordinates of k are in the reciprocal axes of the conventional cell."], "caution": "The crystal's structure or ground state is in some doubt; see the notes after the results.", "structure": {"cell": {"a": 9.419}, "sites": [["Zr", "12a", 0.375, 0, 0.25], ["Pd", "12b", 0.875, 0, 0.25], ["Sb", "16c", 0.089, 0.089, 0.089]], "relaxed_in": "r²SCAN", "starting_structure": "a calculated one from the Alexandria database"}, "values": {"electron_mass_mₑ": 0.47, "electron_density_of_states_mass_mₑ": 0.75, "effective_density_of_conduction_states_at_300_K_per_cm3": 1.6e+19, "conduction_bottom_at": "Γ", "distance_to_the_next_conduction_band_eV": 0.0, "hole_mass_mₑ": 1.3, "hole_density_of_states_mass_mₑ": 7.2, "effective_density_of_valence_states_at_300_K_per_cm3": 4.9e+20, "valence_top_at": "near k = (0.47, 0.01, 0)", "distance_to_the_next_valence_band_eV": 0.0}, "ground_state": {"method": "r²SCAN", "program": "dft", "energy_above_hull_meV_per_atom": 58, "magnetic_order": "none"}, "notes_on_the_results": {"notes": ["Two bands meet at the conduction bottom, to within 5 meV.", "Two bands meet at the valence top, to within 5 meV.", "The remaining notes are on the crystal's structure and ground state.", "Without spin–orbit coupling, a narrow gap in r²SCAN of a compound of Sb, Te, Hg or Tl can be too wide as well as too narrow."]}, "run_times": {"this_property": ["r²SCAN single point with band energies, 2 runs (20 atoms, 4×4×4 k-mesh): 14 s (bands at 1 k-point) and 22 s (bands at 10 k-points) on 4 vCPUs (AMD EPYC).", "r²SCAN single point with band energies, 6 runs (20 atoms, 4×4×4 k-mesh): from 20 s (bands at 65 k-points) to 2.4 min (bands at 320 k-points) on 16 vCPUs, summing to 8.0 min.", "BoltzTraP2, band interpolation and Boltzmann transport (20 atoms, 6 bands, 509 irreducible k-points): 7 s on 4 vCPUs (AMD EPYC).", "Together these used 2.2 vCPU-hours."]}}